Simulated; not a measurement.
{"formula": "(NH4)2Pt(C2O4)2·2H2O", "space_group": "P2_1/c", "property": "relaxed structure and formation energy", "method": {"name": "r²SCAN+rVV10", "program": "dft", "known_error": "On molecular and organic crystals with hydrogen in our tests, none with a Hubbard U, it put 14 formation energies 0.1 eV per atom below their measured enthalpies, and made volumes 5% too small, on average. Its competing phases and elements may have used any of our builds. Put on one zero, their energies agreed within 0.13 meV per atom in nine of ten, but about one magnetic run in fifty ended in another state."}, "notes": ["The values with spin–orbit coupling rest on a further run, with no atom moved. All the others leave it out.", "The hull is built from a list of measured and predicted phases of these elements, in the same method. Most of those were relaxed by a learned potential and then loosely by DFT, which in a few left the potential's cell as it was.", "In our tests the cohesive energies of 22 transition metals missed by 0.4 eV per atom on average, and a compound carries its elements' errors in proportion.", "The formation energy leaves out zero-point energy, which matters with so much hydrogen, and in our tests those of compounds rich in N–H bonds lay 0.06 to 0.19 eV per atom below their measured enthalpies.", "The cohesive energy is relative to free atoms, and not to free molecules.", "A label such as H1 counts that element's sites, in the structure's order.", "The formation energy is relative to N₂ molecules, H₂ molecules, fcc Pt, graphite and O₂ molecules.", "Our list of phases has no other structure of this formula, so none was compared.", "In a crystal of molecules, the gap in r²SCAN+rVV10 was typically 35 to 45% narrower than by G₀W₀ in our tests.", "With spin–orbit coupling a gap in r²SCAN+rVV10 is usually too narrow, so it needn't be nearer the real one than the gap without."], "values": {"formation_energy_eV_per_atom": -0.898, "energy_above_hull_meV_per_atom": 92, "cohesive_energy_eV_per_atom": 4.45, "band_gap_eV": 2.8, "gap_is_direct": false, "least_direct_gap_eV": 2.83, "density_g_per_cm3": 2.79, "volume_Å3_per_atom": 9.11, "magnetic_order": "none", "formation_energy_with_spin_orbit_eV_per_atom": -0.897, "band_gap_with_spin_orbit_eV": 2.5, "least_direct_gap_with_spin_orbit_eV": 2.53, "dimensions_of_bonding": 0, "is_polar": false, "nearest_neighbours_Å": {"H–O": 0.97, "N–H": 1.03, "C–O": 1.22, "Pt–O": 2.01}, "neighbours": {"N": "4 H (3 at 1.03 and 1 at 1.04 Å)", "H1 and H2": "1 O at 0.97 Å, facing 1 O at 1.93 to 1.94 Å (O–H···O 155 to 167°)", "H3, H4, H5 and H6": "1 N at 1.03 to 1.04 Å, facing 1 O at 1.80 to 1.95 Å (N–H···O 151 to 169°)", "Pt": "4 O at 2.01 Å [PtO₄ square, angles 82 to 98°]", "C1 and C2": "2 O at 1.22 to 1.29 Å (124 to 125° apart) and 1 C at 1.54 Å", "O1 and O3": "1 C at 1.29 Å and 1 Pt at 2.01 Å (C–O–Pt 113°)", "O2": "2 H at 0.97 Å (105° apart)", "O4 and O5": "1 C at 1.22 to 1.23 Å"}, "lowest_mixture_of_other_formulas": [{"formula": "NH4HCO3", "space_group": "Pccn", "share_of_atoms": 0.69, "formation_energy_eV_per_atom": -0.965, "structure_is_from": "the Materials Project"}, {"formula": "CO2", "space_group": "Pa-3", "share_of_atoms": 0.155, "formation_energy_eV_per_atom": -1.384, "structure_is_from": "the Materials Project"}, {"formula": "H2O", "space_group": "R-3", "share_of_atoms": 0.103, "formation_energy_eV_per_atom": -1.067, "structure_is_from": "the Materials Project"}, {"formula": "Pt", "share_of_atoms": 0.035}, {"formula": "C", "share_of_atoms": 0.017}], "energy_above_that_mixture_meV_per_atom": 92}, "structure": {"cell": {"a": 6.566, "b": 13.854, "c": 6.136, "beta": 108.8}, "sites": [["N", "4e", 0.434, 0.1485, 0.0203], ["H", "4e", -0.0139, 0.2361, 0.9855], ["H", "4e", 0.1189, 0.1745, 0.4667], ["H", "4e", 0.3072, 0.1871, 0.0442], ["H", "4e", 0.3821, 0.1096, 0.8702], ["H", "4e", 0.4536, 0.699, 0.4859], ["H", "4e", 0.4984, 0.6029, 0.3436], ["Pt", "2a", 0, 0, 0], ["C", "4e", 0.2648, 0.6102, 0.8607], ["C", "4e", 0.2514, 0.5097, 0.9615], ["O", "4e", 0.167, 0.6185, 0.6417], ["O", "4e", 0.1119, 0.2265, 0.5704], ["O", "4e", 0.1324, 0.0524, 0.3201], ["O", "4e", 0.3654, 0.6744, 0.9862], ["O", "4e", 0.3522, 0.0074, 0.6642]], "relaxed_in": "r²SCAN+rVV10", "before_relaxation": {"source": "a calculated one from the Materials Cloud three-dimensional crystals database, as copied in the data set Massive Atomic Diversity", "space_group": "P2_1/c", "cell": {"a": 7.155, "b": 13.645, "c": 6.474, "beta": 114.35}, "sites": [["N", "4e", 0.4425, 0.1513, 0.0126], ["H", "4e", 0.0151, 0.2318, 0.9601], ["H", "4e", 0.1328, 0.1732, 0.4401], ["H", "4e", 0.3186, 0.1919, 0.0201], ["H", "4e", 0.3937, 0.1107, 0.8639], ["H", "4e", 0.4484, 0.7032, 0.4822], ["H", "4e", 0.4928, 0.6051, 0.3482], ["Pt", "2a", 0, 0, 0], ["C", "4e", 0.2482, 0.6145, 0.8686], ["C", "4e", 0.2568, 0.5104, 0.9609], ["O", "4e", 0.1397, 0.6234, 0.6515], ["O", "4e", 0.1416, 0.2296, 0.5392], ["O", "4e", 0.1441, 0.0536, 0.3137], ["O", "4e", 0.3386, 0.6817, 0.9971], ["O", "4e", 0.3646, 0.0081, 0.6621]]}}, "notes_on_the_results": {"notes": ["DFT reaches this structure both by itself and after a learned potential has taken the relaxation's first steps. No distortion of lower symmetry was looked for, except any that an order of spins or orbitals brings, so the crystal may be unstable against one.", "The strongest bonds, judged by their lengths, form separate PtC₄O₈, NH₄ and H₂O groups, and the shortest contact between those is H–O at 1.80 Å. Between atoms other than H it is N–O at 2.79 Å.", "No moments survive from a start with parallel spins.", "The band gap is indirect, from the zone-boundary point k = (0.5, 0.5, −0.5) to Γ. The least direct gap lies at Γ. Here k is in the reciprocal axes of the conventional cell."]}, "run_times": {"relaxation_and_ground_state": ["The learned potential PET-MAD, first guess at the structure, which DFT may not use (58 atoms): 36 s on 4 vCPUs (AMD EPYC).", "r²SCAN+rVV10 single point, 3 runs (58 atoms): from 6 s (12 k-points) to 19 s (18 k-points, spin-polarised) on 16 vCPUs, summing to 32 s.", "r²SCAN+rVV10 relaxation, 5 runs (58 atoms): from 10 s (18 k-points, 2 steps) to 25 s (12 k-points, 8 steps) on 16 vCPUs, summing to 89 s.", "r²SCAN+rVV10 single point with band energies, 2 runs (58 atoms, 18 k-points): 6 s (bands at 10 k-points) and 12 s (bands at 54 k-points) on 16 vCPUs (AMD EPYC).", "r²SCAN+rVV10+SOC single point with band energies, 2 runs (58 atoms, 12 k-points): 14 s (with a search for the band edges over many further k-points) and 35 s (bands at 11 k-points) on 16 vCPUs.", "Together these used 53 vCPU-minutes."]}}